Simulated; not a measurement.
{"formula": "MnPd2Sn4", "space_group": "R-3m", "property": "electric field gradients and quadrupole couplings", "method": {"name": "r²SCAN", "program": "our DFT code", "known_error": "In our tests on 74 crystals, none a known magnet or with a U, 83 quadrupole couplings lay typically 10% from the measured ones, but small ones can be far off, and in four salts with nearly degenerate d orbitals Fe's Mössbauer splittings were mostly 1.6 to 3 times too large."}, "notes": ["The gradients are for atoms at rest. Vzz is the tensor's principal value of largest size. A coupling is the size of eQVzz/h, for the isotope's tabulated quadrupole moment Q (Stone, IAEA, INDC(NDS)-0833, 2021). A site's number counts its element's sites in the structure's order.", "Spin–orbit coupling is left out, which can move the gradients at and beside Sn. In our tests it moved some heavy elements' by next to nothing, and Bi's in Bi₂Se₃ by over half.", "The gradient at Pd is what is left of large parts that cancel. In our repeats of gradients over 0.3 × 10²¹ V/m² that passed our other checks, our DFT code's and VASP's sizes differed by over a quarter at 3 of 36 sites of Pd and 12 of 55 of Pt.", "The gradients are those of the magnetic state, whose order, uneven filling of the orbitals or slight distortion can give a site a gradient or an asymmetry that the structure's symmetry forbids. Where it makes a site's atoms differ, the largest is given. An NQR line leaves out the hyperfine field of that order, which would split it.", "The remaining notes are on the crystal's structure and ground state.", "r²SCAN puts grey tin, the reference for Sn, about 0.1 eV per atom too far below white tin, the metal (against the real difference in Mehl et al., arXiv:2010.07168). So a metal's formation energy can be about 0.1 eV too high for each Sn atom, as our fit to measured intermetallics also finds, with a wide scatter. That changes its energy above the hull only where elemental Sn is a competing phase.", "r²SCAN can give a metal moments that are too large, or that the real one lacks, and can choose the wrong order."], "caution": "Some of these results are doubtful; see the notes after them.", "structure": {"cell": {"a": 4.356, "c": 27.633}, "sites": [["Mn", "3a", 0, 0, 0], ["Pd", "6c", 0, 0, 0.0962], ["Sn", "6c", 0, 0, 0.2005], ["Sn", "6c", 0, 0, 0.3846]], "relaxed_in": "r²SCAN", "starting_structure": "a calculated one from the Alexandria database"}, "values": {"sites": {"Mn": {"Vzz_1e21_V_per_m2": -5.8, "asymmetry": 0.0, "Vzz_axis": "along c (towards a neighbouring Pd)", "isotope": "55Mn", "quadrupole_coupling_size_MHz": 46.3, "highest_NQR_line_MHz": 13.9}, "Pd": {"Vzz_1e21_V_per_m2": -1.28, "asymmetry": 0.0, "isotope": "105Pd", "quadrupole_coupling_size_MHz": 20.5, "highest_NQR_line_MHz": 6.14}, "Sn1": {"Vzz_1e21_V_per_m2": 4.26, "asymmetry": 0.0}, "Sn2": {"Vzz_1e21_V_per_m2": 9.23, "asymmetry": 0.0}}}, "ground_state": {"method": "r²SCAN", "program": "our DFT code", "energy_above_hull_meV_per_atom": 12, "magnetic_order": "antiferromagnetic"}, "notes_on_the_results": {"notes": ["By Löwdin's projections, Mn's d orbitals hold 5.51 electrons, and dxy + dx²−y² − (dxz + dyz)/2 − dz² is −0.01, with z along the axis of Vzz. These counts move charge from anions to cations, so they compare only between sites with like neighbours, and to about 0.03 electron. A positive imbalance makes Vzz more positive, but uneven p orbitals, which aren't counted, often outweigh it.", "At Pd, Sn1 and Sn2, a coarser mesh of k-points may change the gradient by up to a quarter, or by 0.04 × 10²¹ V/m² where it is small."]}, "run_times": {"this_property": ["Our DFT code, r²SCAN single point with electric field gradients, 2 runs (14 atoms, spin-polarised): 24 s (361 k-points) and 43 s (675 k-points) on 16 vCPUs (AMD EPYC).", "Our DFT code, r²SCAN single point (14 atoms, 361 k-points, spin-polarised): 36 s on 16 vCPUs (AMD EPYC).", "Together these used 27 vCPU-minutes."]}}